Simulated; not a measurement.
{"series": "Loss of X from Zn(NEtMe)X as a radical, in the gas", "what_changes": "the ligand X", "about": "These values are gathered from the members' own records, and the series may have further members that aren't given here. A pair of members is compared in the methods that have both. The methods disagree on it if two put it in opposite orders, each by more than any stated margin, and it's otherwise too close to tell if one is within that margin. Signs are counted likewise. A percentage is null where the mean size is within the margin. Agreement between methods doesn't show that they're right.", "quantities": [{"quantity": "the reaction's enthalpy at 298 K, in kJ/mol", "methods_and_checks": ["Single points, in Gaussian bases, on PBE0-D3(BJ) structures, with shared vibrational and spin–orbit terms. CCSD(T) is in a triple-zeta basis, with MP2's correction to quadruple zeta. A member may never have been made. The check that follows covers only the members that are marked as within it. On 36 measured main-group bond enthalpies (nearly all to H, halogens or alkyls, and none of them to Ga or In), ωB97M-V is off by a mean of 10 kJ/mol (3.1%), and passes the marks that were set beforehand."], "members": [{"member": "ZnH(NEtMe) (X = H)", "note": "It's within the check.", "ωB97M-V": 347.4, "PBE0-D3(BJ)": 328.0, "r²SCAN-D4": 333.6, "ωB97M(2)": 346.0, "CCSD(T)": 351.2}, {"member": "ZnMe(NEtMe) (X = Me)", "note": "Bonds like this one missed the check: ωB97M-V puts the first bonds of ZnEt2, CdMe2 and HgMe2 15 to 26% over their measured values, and CCSD(T) is high too.", "ωB97M-V": 322.5, "PBE0-D3(BJ)": 307.8, "r²SCAN-D4": 295.0, "ωB97M(2)": 325.0, "CCSD(T)": 328.1}, {"member": "ZnCl(NEtMe) (X = Cl)", "note": "It's within the check.", "ωB97M-V": 453.3, "PBE0-D3(BJ)": 443.2, "r²SCAN-D4": 443.1, "ωB97M(2)": 450.4, "CCSD(T)": 452.5}, {"member": "Zn(NEtMe)2 (X = NEtMe, ethylmethylamido)", "ωB97M-V": 296.9, "PBE0-D3(BJ)": 280.1, "r²SCAN-D4": 272.0, "ωB97M(2)": 306.3, "CCSD(T)": 317.5}], "agreement": {"margin": 4.0, "all methods": {"on_each_member's_sign": {"agree": 4, "disagree": 0}, "on_each_pair's_order": {"agree": 6, "disagree": 0}}, "PBE0-D3(BJ) against ωB97M-V": {"on_each_member's_sign": {"agree": 4, "disagree": 0}, "on_each_pair's_order": {"agree": 6, "disagree": 0}, "mean_difference": -15.2, "mean_absolute_difference_as_percent_of_the_mean_size": 4.3, "mean_absolute_difference_in_changes_between_members_as_percent_of_their_mean_size": 6.1}, "r²SCAN-D4 against ωB97M-V": {"on_each_member's_sign": {"agree": 4, "disagree": 0}, "on_each_pair's_order": {"agree": 6, "disagree": 0}, "mean_difference": -19.1, "mean_absolute_difference_as_percent_of_the_mean_size": 5.4, "mean_absolute_difference_in_changes_between_members_as_percent_of_their_mean_size": 12.8}, "ωB97M(2) against ωB97M-V": {"on_each_member's_sign": {"agree": 4, "disagree": 0}, "on_each_pair's_order": {"agree": 6, "disagree": 0}, "mean_difference": 1.9, "mean_absolute_difference_as_percent_of_the_mean_size": 1.1, "mean_absolute_difference_in_changes_between_members_as_percent_of_their_mean_size": 8.3}, "CCSD(T) against ωB97M-V": {"on_each_member's_sign": {"agree": 4, "disagree": 0}, "on_each_pair's_order": {"agree": 6, "disagree": 0}, "mean_difference": 7.3, "mean_absolute_difference_as_percent_of_the_mean_size": 2.2, "mean_absolute_difference_in_changes_between_members_as_percent_of_their_mean_size": 13.4}}}, {"quantity": "the length of the bond that breaks, in Å", "methods_and_checks": ["Relaxed in PBE0-D3(BJ), in the DFT code. On 33 measured gas-phase bond lengths, PBE0-D3(BJ) is off by a mean of 0.009 Å (0.5%), and passes the marks that were set beforehand."], "members": [{"member": "ZnH(NEtMe) (X = H)", "PBE0-D3(BJ)": 1.503}, {"member": "ZnMe(NEtMe) (X = Me)", "PBE0-D3(BJ)": 1.911}, {"member": "ZnCl(NEtMe) (X = Cl)", "PBE0-D3(BJ)": 2.075}, {"member": "Zn(NEtMe)2 (X = NEtMe, ethylmethylamido)", "PBE0-D3(BJ)": 1.795}]}]}